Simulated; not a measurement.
{"formula": "Li3RuH7", "space_group": "P4_2/mnm", "property": "refractive index and optical absorption", "method": {"name": "r²SCAN by independent particles, moved to HSE06's gap, without excitons, local fields, phonons or spin–orbit coupling", "program": "dft", "known_error": "In our tests on 54 crystals with direct gaps over 1.2 eV, it missed the refractive index measured below the gap by 3% on average, while Abbe numbers were about a quarter too high, and absorption near the edge was often only half the measured."}, "notes": ["If this gap lies between the filled and the empty d levels of Ru, excitations within that shell can absorb light far below it.", "The onsets share the error of HSE06's gap. In our tests on 13 compounds of Ru, Rh or Os without moments, to which it gave under 2.3 eV, HSE06's gap was always wider than the measured one, by 0.35 eV on average.", "Coordinates of k are in the reciprocal axes of the conventional cell.", "The remaining notes are on the crystal's structure and ground state.", "The gap in r²SCAN is typically 20 to 30% too narrow, by our tests."], "values": {"refractive_index_at_long_wavelengths": 1.99, "electronic_permittivity": 3.96, "refractive_index_at_589_nm": 2.04, "refractive_index_at_589_nm_by_polarisation": {"across c": 2.02, "along c": 2.08}, "birefringence_at_long_wavelengths": 0.064, "birefringence_at_589_nm": 0.067, "abbe_number": 28, "onset_of_direct_absorption_at_1_per_μm_eV": 4.74, "onset_above_band_gap_eV": 0.91, "onset_of_direct_absorption_at_10_per_μm_eV": 5.39, "direct_absorption_at_589_nm_per_μm": 0, "efficiency_of_an_ideal_solar_cell_0.5_μm_thick_by_direct_absorption_percent": 0.0}, "structure": {"cell": {"a": 8.432, "c": 4.884}, "sites": [["Li", "4f", 0.1124, 0.1124, 0], ["Li", "8i", 0.1952, 0.4615, 0], ["Ru", "4g", 0.2058, 0.7942, 0], ["H", "4g", 0.344, 0.656, 0], ["H", "8i", 0.059, 0.6556, 0], ["H", "8j", 0.2512, 0.2512, 0.1847], ["H", "8j", 0.4032, 0.4032, 0.2918]], "relaxed_in": "r²SCAN", "starting_structure": "a guess, made by putting other elements into another crystal's structure, and relaxing or resizing it with learned potentials"}, "ground_state": {"method": "r²SCAN", "program": "dft", "energy_above_hull_meV_per_atom": 0, "magnetic_order": "none"}, "notes_on_the_results": {"notes": ["Every transition is moved up by 1.07 eV, which makes the least direct gap 3.86 eV, as in HSE06. The band gap in HSE06 is 3.83 eV, and without phonons nothing is absorbed between the two.", "The transition across r²SCAN's least direct gap, at a point near k = (0, 0, 0.25), is forbidden or nearly so: its Kane energy 2|p|²/m is under 0.01 eV. The first transition at that point whose mean Kane energy is 1 eV or more lies 1.89 eV higher.", "Direct absorption that is under 1 per μm, but can still matter in a thick piece, begins at the least direct gap of 3.86 eV.", "Some polarisation reaches 1 per μm at 4.73 eV, and at 5.05 eV all of them do, a spread of 0.32 eV. By axis, it is first reached at 4.73 eV across c and 5.05 eV along c.", "Up to 11 eV, the mean ε₂, smoothed by 0.1 eV, has peaks of 6.7 at 6.8 eV, 5.2 at 8.9 eV and 5.2 at 10.1 eV."]}, "run_times": {"this_property": ["HSE06 single point with band energies (44 atoms, 45 k-points, bands at 8 k-points): 27 s on 16 vCPUs (Intel Xeon).", "r²SCAN single point with independent-particle optics (44 atoms, 54 k-points, 178 bands, k·p interpolation between the k-points): 2.1 min on 4 vCPUs (Intel Xeon).", "r²SCAN single point with independent-particle optics (44 atoms, 54 k-points, 1 k-point for the optics, 79 empty bands): 32 s on 4 vCPUs (Intel Xeon).", "Together these used 18 vCPU-minutes."]}}